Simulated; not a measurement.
{"formula": "AuScTe2", "space_group": "P-42_1m", "property": "spin–orbit splittings at the band edges", "method": {"name": "r²SCAN with spin–orbit coupling", "program": "dft", "known_error": "In our tests on 11 semiconductors with no atom heavier than tellurium, r²SCAN's split-off energies were typically 5% under the measured ones (in Carrier and Wei, arXiv:cond-mat/0403409), while its gaps are usually too narrow, and its spin splittings have had only one test against measurement (Sakano et al., arXiv:1205.3005)."}, "notes": ["The bands, and so the gap, were made self-consistent with spin–orbit coupling, with no atom moved.", "Coordinates of k are in the reciprocal axes of the conventional cell.", "The remaining notes are on the crystal's structure and ground state.", "The ground state's two gaps alone don't show whether spin–orbit coupling has inverted the bands.", "Without spin–orbit coupling, a narrow gap in r²SCAN+rVV10 of a compound of Sb, Te, Hg or Tl can be too wide as well as too narrow.", "With spin–orbit coupling a gap in r²SCAN+rVV10 is usually too narrow, unless the bands are inverted, so it needn't be nearer the real one than the gap without."], "caution": "Some of these results are doubtful; see the notes after them.", "structure": {"cell": {"a": 6.575, "c": 4.742}, "sites": [["Au", "2a", 0, 0, 0], ["Sc", "2c", 0, 0.5, 0.1677], ["Te", "4e", 0.1998, 0.6998, 0.6944]], "relaxed_in": "r²SCAN+rVV10", "starting_structure": "a calculated one from the Alexandria database"}, "values": {"r²SCAN_gap_without_the_coupling_eV": 0.33, "r²SCAN_gap_with_the_coupling_eV": 0.17, "valence_top_at": "near k = (0.02, 0, 0)", "conduction_bottom_at": "near k = (0.01, 0.01, 0.06)", "valence_spin_splitting_meV": 34, "valence_spin_splitting_coefficient_α_eV_Å": 0.91, "conduction_spin_splitting_meV": 10}, "ground_state": {"method": "r²SCAN+rVV10", "program": "dft", "energy_above_hull_meV_per_atom": 61, "magnetic_order": "none"}, "notes_on_the_results": {"notes": ["In so narrow a gap the coupling may have inverted the bands, which this calculation doesn't check.", "r²SCAN's gap with the coupling, 0.17 eV, is well under HSE06's with spin–orbit coupling, 0.46, which can make the spin splittings many times too large.", "Without the coupling, neither edge is a threefold level that lies clear of the other bands, so no split-off energy is given.", "Spins at the valence edge: the band's two branches lie 34 meV apart. The edge lies 0.020 Å⁻¹ from Γ, where time reversal makes them meet, and 9.7 meV higher than the band there. Near Γ they part by 2αk, with a linear coefficient α of 0.91 eV Å across [0 0 1] and next to nothing along it. The two branches carry next to no spin. What they have is about 7% of a full spin, and its share on one axis, 50%, doesn't count.", "Spins at the conduction edge: the band's two branches lie 10 meV apart. The edge lies 0.084 Å⁻¹ from Γ, where time reversal makes them meet, and 11 meV lower than the band there. That is more than the splitting, so the edge has been moved by something else, and no linear coefficient describes it. Close to Γ the band's branches part by 2αk, with α of 0.48 eV Å across [0 0 1] and next to nothing along it, which doesn't count as the edge's."]}, "run_times": {"this_property": ["r²SCAN single point, 2 runs (8 atoms): 11 s (48 k-points) and 14 s (180 k-points) on 4 vCPUs (AMD EPYC).", "r²SCAN single point with band energies, 3 runs (8 atoms, 175 k-points): from 14 s (bands at 9 k-points) to 29 s (bands at 69 k-points) on 4 vCPUs (AMD EPYC), summing to 58 s.", "r²SCAN+SOC single point with band energies (8 atoms, 72 k-points, with a search for the band edges over many further k-points): 94 s on 16 vCPUs (AMD EPYC).", "Together these used 31 vCPU-minutes."]}}